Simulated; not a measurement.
{"formula": "VO2", "space_group": "Pmma", "property": "core-level binding energy in X-ray photoemission", "of": {"line": "O 1s"}, "method": {"name": "r²SCAN+U (U = 1 eV on V) without the valence electrons' spin–orbit coupling, with a core electron taken out of one atom in a supercell of 96 atoms, and the valence electrons relaxed (ΔSCF)", "program": "dft", "known_error": "We have set no line with a U against a measurement. Without one, r²SCAN's own energies in crystals with a gap were usually too high, by up to 1.3 eV for a 1s line and 3.8 for others."}, "notes": ["The spins were started in the crystal's ferromagnetic order.", "Counted from the valence band's top, an energy tells as much of that top as of the atom's charge, and a spectrum that is counted from the Fermi level would lie higher.", "The sites of O are numbered as the structure lists them, and a value without a site is the mean over its atoms.", "The energies are the calculation's own, with no measured line to set their scale. In the supercell, the DFT code's search for a lower state of the electrons was off. Satellites, vibrations and surfaces are left out.", "The remaining notes are on the crystal's structure and ground state.", "r²SCAN+U can choose the wrong magnetic order, or give one to a crystal that really has none.", "A U can give moments to a compound with one d electron that really has none, as it does the metal SrVO₃, and VO₂, whose ions really pair."], "values": {"binding_energy_from_the_valence_band_top_eV": 528.72, "binding_energy_from_the_valence_band_top_by_site_eV": {"O1": 528.64, "O2": 528.85, "O3": 528.7}, "counted_from": "the valence band's top"}, "structure": {"cell": {"a": 6.251, "b": 2.984, "c": 6.343}, "sites": [["V", "2e", 0.25, 0, 0.2241], ["V", "2f", 0.25, 0.5, 0.7272], ["O", "2e", 0.25, 0, 0.542], ["O", "2e", 0.25, 0, 0.9459], ["O", "4j", 0.0479, 0.5, 0.2467]], "relaxed_in": "r²SCAN+U (U = 1 eV on V)", "starting_structure": "a calculated one from the Materials Project"}, "ground_state": {"method": "r²SCAN+U", "program": "dft", "energy_above_hull_meV_per_atom": 8, "magnetic_order": "ferromagnetic"}, "notes_on_the_results": {"notes": ["The hole leaves the supercell charged. The DFT code adds 0.19 eV for its periodic images, with the electrons' permittivity of 9.9 to 11.5 that it gives in PBEsol+U.", "The remaining notes are on the crystal's structure and ground state.", "The crystal's relaxation began in space group P4_2/mnm with 6 atoms in the primitive cell, and didn't keep that symmetry.", "The crystal lies 8 meV per atom above another structure of this formula, one from our own calculations in space group P2_1/c."]}, "run_times": {"this_property": ["r²SCAN+U single point (24 atoms, 32 k-points, spin-polarised): 28 s on 4 vCPUs (AMD EPYC).", "r²SCAN+U single point (24 atoms, 128 k-points, spin-polarised): 12 s on 16 vCPUs (AMD EPYC).", "PBEsol+U DFPT permittivity and Born charges with their ground state (24 atoms, 128 k-points, 512-point k-mesh for the field's response in a reduced basis, spin-polarised): 7.0 min on 16 vCPUs (AMD EPYC).", "pydefect, image-charge correction: 2 s on 4 vCPUs (AMD EPYC).", "r²SCAN+U ΔSCF core-level binding energy from a ground state and a core-hole run, 3 runs (96 atoms, 8 k-points, spin-polarised): 2.9 to 3.9 min each on 16 vCPUs (AMD EPYC), summing to 10 min.", "r²SCAN single point (24 atoms, 32 k-points, spin-polarised): 37 s on 4 vCPUs (AMD EPYC).", "r²SCAN ΔSCF core-level binding energy from a ground state and a core-hole run, 3 runs (96 atoms, 32 k-points, spin-polarised): 8.7 to 10 min each on 16 vCPUs (AMD EPYC), summing to 29 min.", "Together these used 12 vCPU-hours."]}}